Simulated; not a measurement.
{"formula": "Gd3FeO6", "space_group": "Cmc2_1", "property": "magnetic ground state among collinear orders", "method": {"name": "r²SCAN+U (U = 2.5 eV on Fe)", "program": "dft", "known_error": "On oxides and halides with a U in our tests, it told rightly whether a magnet has a net moment or is an antiferromagnet in 158 of 184, missed measured ordered moments by 0.3 μB on average, and gave an order to 10 of 11 that really have none. Its competing phases and elements may have used one too. Put on one zero, their energies agreed within 0.13 meV per atom in nine of ten, but about one magnetic run in fifty ended in another state."}, "notes": ["The moments are spins alone, and a site's is that within a sphere whose radius is about 0.4 of its atom's shortest bond.", "A label such as Gd1 counts that element's sites, in the structure's order.", "In our tests on oxides, the gap in r²SCAN with a U missed measured ones by 0.5 eV on average, and was about as often too wide as too narrow."], "caution": "Some of these results are doubtful; see the notes after them.", "values": {"magnetic_order": "ferrimagnetic", "kind_of_order_is_decided_in_this_method": false, "net_moment_μB_per_formula_unit": 9.0, "magnetisation_T": 0.75, "site_moments_μB": {"Gd1": [6.86, -6.86], "Gd2": 6.83, "Fe": -3.73, "O1": -0.15, "O2": -0.2, "O3": -0.19}, "list_of_orders": [{"order": "the ground state's order (spins opposed in none of the Fe–Fe pairs at 5.13 Å, none at 5.43 Å, none of the Gd2–Gd2 pairs at 3.47 Å, all of the Gd1–Gd1 pairs at 3.60 Å, half of the Gd1–Gd2 pairs at 3.63 Å and all of the Fe–Gd2 pairs at 3.27 Å)", "energy_meV_per_magnetic_atom": -13.2}, {"order": "spins opposed in none of the Fe–Fe pairs at 5.13 Å, none at 5.43 Å, none of the Gd2–Gd2 pairs at 3.47 Å, none of the Gd1–Gd1 pairs at 3.60 Å, all of the Gd1–Gd2 pairs at 3.63 Å and all of the Fe–Gd2 pairs at 3.27 Å", "energy_meV_per_magnetic_atom": -12.9}, {"order": "spins opposed in all of the Fe–Fe pairs at 5.13 Å, none at 5.43 Å, none of the Gd2–Gd2 pairs at 3.47 Å, all of the Gd1–Gd1 pairs at 3.60 Å, all of the Gd1–Gd2 pairs at 3.63 Å and all of the Fe–Gd2 pairs at 3.27 Å", "energy_meV_per_magnetic_atom": -12.7}, {"order": "Fe opposed to Gd (spins opposed in none of the Fe–Fe pairs at 5.13 Å, none at 5.43 Å, none of the Gd2–Gd2 pairs at 3.47 Å, none of the Gd1–Gd1 pairs at 3.60 Å, none of the Gd1–Gd2 pairs at 3.63 Å and all of the Fe–Gd2 pairs at 3.27 Å)", "energy_meV_per_magnetic_atom": -12.6}, {"order": "parallel spins", "energy_meV_per_magnetic_atom": 0}]}, "structure": {"cell": {"a": 8.974, "b": 11.26, "c": 5.505}, "sites": [["Gd", "4a", 0, 0.1031, 0], ["Gd", "8b", 0.1927, 0.3943, 0.0451], ["Fe", "4a", 0, 0.3081, 0.5762], ["O", "4a", 0, 0.284, 0.2372], ["O", "4a", 0, 0.4605, 0.7251], ["O", "8b", 0.1571, 0.2372, 0.7536], ["O", "8b", 0.1603, 0.0152, 0.2734]], "relaxed_in": "r²SCAN+U (U = 2.5 eV on Fe)", "starting_structure": "a calculated one from the Materials Project"}, "ground_state": {"method": "r²SCAN+U", "program": "dft", "energy_above_hull_meV_per_atom": 9}, "notes_on_the_results": {"notes": ["By their coarse meshes of k-points, the list's energies can be several meV off.", "The magnetic order is undecided, since the lowest states are too close to rank with confidence. One of them has opposed spins and no net moment, and the values are for another. Gd spins are parallel out to 3.46 Å, and opposed in all of the Gd1–Gd1 pairs at 3.60 Å and in half of the Gd1–Gd2 pairs at 3.63 Å.", "This is the lowest state found from 56 collinear starts. The list's distances and energies, per Gd or Fe atom, are from rougher runs with fewer k-points, on the structure relaxed from parallel spins. With the two compared states relaxed and with the full k-points, this state lies 13.5 meV per Gd or Fe atom below parallel spins. The gap depends on the order: in r²SCAN+U and on the same k-points, another state, with opposed spins and no net moment, has a gap that is 0.09 eV wider. The list leaves out further states, from −12.4 up."]}}